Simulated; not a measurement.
{"formula": "MgTiIr2", "space_group": "P4/mmm", "property": "plasma frequency and Fermi velocity", "method": {"name": "r²SCAN", "program": "The DFT code and BoltzTraP2 26.3.1", "known_error": "In our tests on 28 metals, its plasma frequencies missed the measured ones by 13% in the median and were mostly too high, most of all in the magnets Fe and FeSn, at 1.7 and 2.6 times the measured."}, "notes": ["BoltzTraP2 interpolated the bands from 14911 irreducible k-points. The sums over the Fermi surface are at 300 K, without spin–orbit coupling. The plasma frequency is Drude's, unscreened. All electrons are taken to have one mean free path λ, which isn't calculated. Correlations that make electrons heavier are left out."], "structure": {"cell": {"a": 3.097, "c": 6.159}, "sites": [["Mg", "1a", 0, 0, 0], ["Ti", "1b", 0, 0, 0.5], ["Ir", "2h", 0.5, 0.5, 0.262]], "relaxed_in": "r²SCAN", "starting_structure": "a calculated one from the Open Quantum Materials Database"}, "values": {"plasma_frequency_eV": 2.22, "rms_fermi_velocity_1e5_m_per_s": 4.08, "resistivity_times_mean_free_path_1e-16_ohm_m2": 50.1, "lowest_plasma_frequency_eV": 0.93, "highest_plasma_frequency_eV": 2.63, "resistivity_times_mean_free_path_along_best_axis_1e-16_ohm_m2": 35.9, "resistivity_times_mean_free_path_along_worst_axis_1e-16_ohm_m2": 245}, "ground_state": {"method": "r²SCAN", "program": "dft", "energy_above_hull_meV_per_atom": 11, "magnetic_order": "none"}, "notes_on_the_results": {"notes": ["The plasma frequency is 2.63 eV in the ab plane and 0.93 along c, with a root mean square of 2.22. On their own k-mesh, these sums have 0.17 states per eV and atom at the Fermi level.", "The resistivity times λ is 35.9 × 10⁻¹⁶ Ω m² in the ab plane and 245 along c, with a harmonic mean of 50.1.", "The remaining notes are on the crystal's structure and ground state.", "The crystal lies 11 meV per atom above another structure of this formula, one from the Materials Project in space group Fm-3m."]}, "run_times": {"this_property": ["r²SCAN single point with band energies, 8 runs (4 atoms, 810 k-points): from 7 s (bands at 126 k-points) to 13 s (bands at 752 k-points) on 4 vCPUs (AMD EPYC), summing to 72 s.", "r²SCAN single point with band energies, 11 runs (4 atoms, 810 k-points): from 8 s (bands at 1,818 k-points) to 11 s (bands at 2,130 k-points) on 16 vCPUs (AMD EPYC), summing to 98 s.", "BoltzTraP2, band interpolation and Boltzmann transport, 4 runs (4 atoms): from 9 s (5 bands, 126 irreducible k-points) to 32 s (7 bands, 2,024 irreducible k-points) on 4 vCPUs (AMD EPYC), summing to 65 s.", "BoltzTraP2, band interpolation and Boltzmann transport, 2 runs (4 atoms, 7 bands): 2.2 min (5,456 irreducible k-points) and 28 min (14,911 irreducible k-points) on 32 vCPUs.", "Together these used 17 vCPU-hours."]}}